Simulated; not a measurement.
{"formula": "BaMn2(P2O7)2", "space_group": "P-1", "property": "core-level binding energy in X-ray photoemission", "of": {"line": "Ba 3d5/2"}, "method": {"name": "HSE06 without the valence electrons' spin–orbit coupling, with a core electron taken out of one atom in a supercell of 84 atoms, and the valence electrons relaxed (ΔSCF)", "program": "dft", "known_error": "In our tests without moments, this calculation in HSE06 put 15 measured lines of elements past Ti too low by 0.4 to 2.8 eV, and in our runs it put the 3d lines of Ba and Cs about 5 eV below estimates that add r²SCAN's shift to the metal's measured line, so only differences between one element's crystals should be set against measurements."}, "notes": ["The spins were started in the crystal's antiferromagnetic order, but without its U.", "Counted from the valence band's top, an energy tells as much of that top as of the atom's charge, and a spectrum that is counted from the Fermi level would lie higher.", "The energies are the calculation's own, with no measured line to set their scale. In the supercell, the DFT code's search for a lower state of the electrons was off. Satellites, vibrations and surfaces are left out.", "The remaining notes are on the crystal's structure and ground state.", "In our tests on oxides, the gap in r²SCAN with a U missed measured ones by 0.5 eV on average, and was about as often too wide as too narrow.", "r²SCAN+U can choose the wrong magnetic order, or give one to a crystal that really has none."], "values": {"binding_energy_from_the_valence_band_top_eV": 774.01, "counted_from": "the valence band's top"}, "structure": {"cell": {"a": 6.038, "b": 6.101, "c": 8.196, "alpha": 96.87, "beta": 100.2, "gamma": 105.08}, "sites": [["Ba", "1a", 0, 0, 0], ["Mn", "2i", 0.3798, 0.6918, 0.2324], ["P", "2i", 0.1764, 0.4697, 0.8028], ["P", "2i", 0.4797, 0.2448, 0.3356], ["O", "2i", 0.0726, 0.6872, 0.269], ["O", "2i", 0.2028, 0.647, 0.9546], ["O", "2i", 0.2558, 0.6036, 0.6566], ["O", "2i", 0.3164, 0.3664, 0.2372], ["O", "2i", 0.3288, 0.3059, 0.836], ["O", "2i", 0.4339, 0.0157, 0.2172], ["O", "2i", 0.4532, 0.2299, 0.5105]], "relaxed_in": "r²SCAN+U (U = 1.7 eV on Mn)", "starting_structure": "a guess, made by putting other elements into another crystal's structure, and relaxing or resizing it with learned potentials"}, "ground_state": {"method": "r²SCAN+U", "program": "dft", "energy_above_hull_meV_per_atom": 0, "magnetic_order": "antiferromagnetic"}, "notes_on_the_results": {"notes": ["The same calculation in plain r²SCAN gives 778.34 eV. Part of that difference is the core's own, and alike in all of the element's crystals.", "The hole leaves the supercell charged. The DFT code adds 0.58 eV for its periodic images, with the electrons' permittivity of 2.9 to 3.9 that it gives in PBEsol+U."]}, "run_times": {"this_property": ["HSE06 single point (21 atoms, 48 k-points, spin-polarised): 14 min on 16 vCPUs (AMD EPYC).", "PBEsol+U DFPT permittivity and Born charges with their ground state (21 atoms, 75 k-points, further k-points of its own for the field's response, spin-polarised): 1.9 min on 16 vCPUs (Intel Xeon).", "pydefect, image-charge correction: 1 s on 4 vCPUs (AMD EPYC).", "HSE06 ΔSCF core-level binding energy from a ground state and a core-hole run (84 atoms, 12 k-points, spin-polarised): 79 min on 32 vCPUs (Intel Xeon).", "r²SCAN+U single point (21 atoms, 48 k-points, spin-polarised): 30 s on 16 vCPUs (Intel Xeon).", "r²SCAN single point (21 atoms, 48 k-points, spin-polarised): 46 s on 16 vCPUs (Intel Xeon).", "r²SCAN ΔSCF core-level binding energy from a ground state and a core-hole run (84 atoms, 12 k-points, spin-polarised): 11 min on 16 vCPUs (Intel Xeon).", "Together these used 50 vCPU-hours."]}}